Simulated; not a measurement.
{"formula": "Ti3SiC2", "space_group": "P6_3/mmc", "property": "relaxed structure and formation energy", "method": {"name": "r²SCAN", "program": "dft", "known_error": "On alloys and other crystals with few anions or none in our tests, it missed measured formation enthalpies by 0.05 eV per atom and volumes by 1.5% on average. Its competing phases and elements may have used one too. Put on one zero, their energies agreed within 0.13 meV per atom in nine of ten, but about one magnetic run in fifty ended in another state."}, "notes": ["A learned potential took the relaxation's first steps, and DFT finished it. No distortion of lower symmetry was looked for, except any that an order of spins or orbitals brings, so the crystal may be unstable against one.", "The hull is built from a list of measured and predicted phases of these elements, in the same method. Most of those were relaxed by a learned potential and then loosely by DFT, which in a few left the potential's cell as it was.", "In our tests the cohesive energies of 22 transition metals missed by 0.4 eV per atom on average, and a compound carries its elements' errors in proportion.", "The states at the Fermi level are averaged over about 0.1 eV.", "A label such as Ti1 counts that element's sites, in the structure's order.", "The formation energy is relative to ω-Ti (lower in r²SCAN than its usual form), diamond Si and graphite.", "Our list of phases has no other structure of this formula, so none was compared."], "structure": {"cell": {"a": 3.067, "c": 17.68}, "sites": [["Ti", "2a", 0, 0, 0], ["Ti", "4f", "1/3", "2/3", 0.1349], ["Si", "2b", 0, 0, 0.25], ["C", "4f", "1/3", "2/3", 0.5725]], "relaxed_in": "r²SCAN", "before_relaxation": {"source": "a measured one from the Crystallography Open Database", "space_group": "P6_3/mmc", "cell": {"a": 3.058, "c": 17.623}, "sites": [["Ti", "2a", 0, 0, 0], ["Ti", "4f", "1/3", "2/3", 0.1355], ["Si", "2b", 0, 0, 0.25], ["C", "4f", "1/3", "2/3", 0.5722]]}}, "values": {"formation_energy_eV_per_atom": -0.928, "energy_above_hull_meV_per_atom": 0, "cohesive_energy_eV_per_atom": 6.59, "band_gap_eV": 0.0, "states_at_fermi_level_per_eV_per_atom": 0.36, "unenhanced_sommerfeld_coefficient_mJ_per_K2_per_mol_of_atoms": 0.84, "density_g_per_cm3": 4.51, "volume_Å3_per_atom": 12.01, "magnetic_order": "none", "dimensions_of_bonding": 3, "is_polar": false, "nearest_neighbours_Å": {"Ti–C": 2.09, "Ti–Si": 2.7}, "neighbours": {"Ti1": "6 C at 2.19 Å and 12 Ti (6 at 2.97 and 6 at 3.07 Å) [TiC₆ octahedron]", "Ti2": "3 C at 2.09 Å, 3 Si at 2.70 Å and 9 Ti (3 at 2.97 and 6 at 3.07 Å)", "Si": "6 Ti at 2.70 Å", "C": "6 Ti (3 at 2.09 and 3 at 2.19 Å) [CTi₆ octahedron, angles 88 to 95°]"}, "shortest_distances_of_other_pairs_Å": {"Si–Si": 3.07}, "lowest_mixture_of_other_formulas": [{"formula": "TiC", "space_group": "Fm-3m", "share_of_atoms": 0.667, "formation_energy_eV_per_atom": -0.98, "structure_is_from": "the Materials Project"}, {"formula": "TiSi", "space_group": "Pnma", "share_of_atoms": 0.333, "formation_energy_eV_per_atom": -0.796, "structure_is_from": "the Materials Project"}], "energy_above_that_mixture_meV_per_atom": -9}, "measured": ["Measured at an unlisted temperature: a = 3.058 Å and c = 17.623 Å (Kisi et al., Journal of Physics and Chemistry of Solids, 1998; COD 9009647). The relaxed volume is 0.9% larger. In the measured cell, the relaxed fractional coordinates put every atom within 0.02 Å of its measured place.", "The measured bulk modulus is 185.6 GPa, at room temperature, by resonant ultrasound spectroscopy, on a polycrystal (Ganguly, thesis, 2006).", "The measured isotropic shear modulus is 143.8 GPa, at room temperature, by resonant ultrasound spectroscopy, on a polycrystal (Ganguly, thesis, 2006).", "The measured isotropic Young's modulus is 343 GPa, at room temperature, by resonant ultrasound spectroscopy, on a polycrystal (Ganguly, thesis, 2006).", "The measured isotropic Poisson's ratio is 0.192, at room temperature, by resonant ultrasound spectroscopy, on a polycrystal (Ganguly, thesis, 2006).", "The measured hardness is about 4 GPa, a Vickers hardness, the limit at high loads, by indentation, on a coarse-grained polycrystal (El‐Raghy et al., Journal of the American Ceramic Society, 1997).", "The measured longitudinal speed of sound is 9.19 km/s, at room temperature, by resonant ultrasound spectroscopy, on a polycrystal (Ganguly, thesis, 2006).", "The measured transverse speed of sound is 5.67 km/s, at room temperature, by resonant ultrasound spectroscopy, on a polycrystal (Ganguly, thesis, 2006).", "The measured Debye temperature is 813 K, from the speeds of sound, on a polycrystal (Ganguly, thesis, 2006).", "The measured heat capacity is 18.33 J/(K·mol of atoms), at room temperature (Barsoum et al., Journal of Physics and Chemistry of Solids, 1999).", "The measured linear thermal expansion is 9.7 × 10⁻⁶/K, along c, from 298 to 1,273 K, by neutron diffraction, on a polycrystal (Barsoum et al., Journal of Physics and Chemistry of Solids, 1999). Expansion usually quickens as a crystal warms, so a value that takes in higher temperatures tends to lie above the one at 300 K.", "The measured linear thermal expansion is 8.6 × 10⁻⁶/K, in the basal plane, from 298 to 1,273 K, by neutron diffraction, on a polycrystal (Barsoum et al., Journal of Physics and Chemistry of Solids, 1999). Expansion usually quickens as a crystal warms, so a value that takes in higher temperatures tends to lie above the one at 300 K.", "The measured highest Raman-active phonon that isn't an LO mode is 673 cm⁻¹, at 300 K, by Raman scattering, on a single grain of a polycrystal (Spanier et al., Physical Review B, 2005).", "The measured resistivity is 22 μΩ cm, at room temperature (quoted on the web site research.coe.drexel.edu).", "The measured Sommerfeld coefficient is 5.21 mJ/K² per mole of formula units, from 2 to 10 K, by low-temperature calorimetry (Ho et al., Journal of Applied Physics, 1999).", "Measured: Sommerfeld coefficient 0.868 mJ/(K²·mol of atoms).", "Measured: Sommerfeld coefficient 1.07 mJ/(K²·mol of atoms) (MAX phase, low-temperature heat capacity).", "Measured: density 4.5 g/cm³ (polycrystal, 298 K).", "Measured: density 4.52 g/cm³ (theoretical density from lattice parameters).", "Measured: density 4520 kg/m³.", "Measured: volume 11.96 Å³/atom (diffraction).", "Measured: volume 11.89 Å³/atom (diffraction).", "Measured: volume 12.06 Å³/atom (diffraction)."], "notes_on_the_results": {"notes": ["Through its 6 C, Ti1 shares edges with 12 Ti, and corners with 6 Ti (Ti–C–Ti 176°). Through its 3 C, Ti2 shares edges with 3 Ti, and corners with 9 Ti (Ti–C–Ti 95 to 176°). That count leaves out Si.", "The relaxed crystal is itself among the listed phases, one from the Materials Project, and the Materials Project or the COD lists a sample in its space group.", "No lower state came from starting with parallel spins."]}, "run_times": {"relaxation_and_ground_state": ["r²SCAN single point, 5 runs (12 atoms): from 7 s (128 k-points, spin-polarised) to 30 s (288 k-points, spin-polarised, light settings) on 4 vCPUs, summing to 63 s.", "r²SCAN relaxation (12 atoms, 432 k-points, 6 steps): 45 s on 4 vCPUs (AMD EPYC 7R43).", "r²SCAN single point with band energies (12 atoms, 507 k-points, bands at 153 k-points): 16 s on 4 vCPUs (AMD EPYC 9R45).", "Together these used 8.3 vCPU-minutes."]}}